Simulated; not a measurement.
{"formula": "K6ZnF12", "space_group": "R-3", "property": "electric field gradients and quadrupole couplings", "method": {"name": "r²SCAN", "program": "dft", "known_error": "In our tests on 74 crystals, none a known magnet or with a U, 83 quadrupole couplings lay typically 10% from the measured ones, but small ones can be far off, and in four salts with nearly degenerate d orbitals Fe's Mössbauer splittings were mostly 1.6 to 3 times too large."}, "notes": ["The gradients are for atoms at rest. Vzz is the tensor's principal value of largest size. A coupling is the size of eQVzz/h, for the isotope's tabulated quadrupole moment Q (Stone, IAEA, INDC(NDS)-0833, 2021). A site's number counts its element's sites in the structure's order.", "The gradients are those of the magnetic state, whose order, uneven filling of the orbitals or slight distortion can give a site a gradient or an asymmetry that the structure's symmetry forbids. Where it makes a site's atoms differ, the largest is given. An NQR line leaves out the hyperfine field of that order, which would split it.", "The remaining notes are on the crystal's structure and ground state.", "r²SCAN can give a metal moments that are too large, or that the real one lacks, and can choose the wrong order."], "caution": "Some of these results are doubtful; see the notes after them.", "structure": {"cell": {"a": 10.838, "c": 10.237}, "sites": [["K", "18f", 0.0573, 0.4852, 0.3271], ["Zn", "3a", 0, 0, 0], ["F", "18f", 0.0349, 0.1651, 0.8948], ["F", "18f", 0.0673, 0.4934, 0.0603]], "relaxed_in": "r²SCAN", "starting_structure": "a calculated one from the Alexandria database"}, "values": {"sites": {"K": {"Vzz_1e21_V_per_m2": 1.54, "asymmetry": 0.97, "isotope": "39K", "quadrupole_coupling_size_MHz": 2.25, "highest_NQR_line_MHz": 1.29}, "Zn": {"Vzz_1e21_V_per_m2": 0.65, "asymmetry": 0.0, "Vzz_axis": "along c", "isotope": "67Zn", "quadrupole_coupling_size_MHz": 1.92, "highest_NQR_line_MHz": 0.576}, "F1": {"Vzz_1e21_V_per_m2": 12.5, "asymmetry": 0.05}, "F2": {"Vzz_1e21_V_per_m2": 25.9, "asymmetry": 0.06}}}, "ground_state": {"method": "r²SCAN", "program": "dft", "energy_above_hull_meV_per_atom": 50, "magnetic_order": "ferromagnetic"}, "notes_on_the_results": {"notes": ["At K, F1 and F2, a coarser mesh of k-points may change the gradient by up to a quarter, or by 0.04 × 10²¹ V/m² where it is small.", "Where the asymmetry is near 1, Vzz's sign and axis say little.", "The remaining notes are on the crystal's structure and ground state.", "Its largest moments lie on anions, and r²SCAN could have missed a gap that needs a distortion, or an order of the orbitals or charges.", "The ground state's Fermi level lies less than 0.1 eV above a gap of about 0.6 eV, with 1 electron between them for every 19 atoms, and less than 0.1 eV below a gap of about 0.6 eV, with 1 hole between them for every 19 atoms. The crystal's carriers and moments are those of holes in its anions' p bands. A functional without exact exchange spreads such holes too far, and so can a hybrid on the same symmetric structure. A real crystal would probably trap them, on single anions or in bonds between two, and not be a magnetic metal."]}, "run_times": {"this_property": ["r²SCAN single point with electric field gradients, 2 runs (19 atoms, spin-polarised): 83 s (275 k-points) and 96 s (540 k-points) on 16 vCPUs (Intel Xeon)."]}}